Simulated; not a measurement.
{"formula": "Rh4PtZn2Sn", "space_group": "P4/mmm", "property": "electric field gradients and quadrupole couplings", "method": {"name": "r²SCAN", "program": "dft", "known_error": "These runs use's own PAW data, which differ from the ground state's."}, "notes": ["The gradients are for atoms at rest. Vzz is the tensor's principal value of largest size. A coupling is the size of eQVzz/h, for the isotope's tabulated quadrupole moment Q (Stone, IAEA, INDC(NDS)-0833, 2021). A site's number counts its element's sites in the structure's order.", "Spin–orbit coupling is left out, which can move the gradients at and beside Pt and Sn. In our tests it moved some heavy elements' by next to nothing, and Bi's in Bi₂Se₃ by over half.", "We haven't compared a gradient at Pt with measurement, so the known error doesn't cover it."], "caution": "Some of these results are doubtful; see the notes after them.", "structure": {"cell": {"a": 4.467, "c": 5.836}, "sites": [["Rh", "4i", 0, 0.5, 0.2458], ["Pt", "1a", 0, 0, 0], ["Zn", "1b", 0, 0, 0.5], ["Zn", "1c", 0.5, 0.5, 0], ["Sn", "1d", 0.5, 0.5, 0.5]], "relaxed_in": "r²SCAN", "starting_structure": "a calculated one from the Open Quantum Materials Database"}, "values": {"sites": {"Rh": {"Vzz_1e21_V_per_m2": 2.23, "asymmetry": 0.81}, "Pt": {"Vzz_1e21_V_per_m2": -2.99, "asymmetry": 0.0, "Vzz_axis": "along c (towards a neighbouring Zn)"}, "Zn1": {"Vzz_1e21_V_per_m2": -1.55, "asymmetry": 0.0, "isotope": "67Zn", "quadrupole_coupling_size_MHz": 4.58, "highest_NQR_line_MHz": 1.37}, "Zn2": {"Vzz_1e21_V_per_m2": 1.34, "asymmetry": 0.0, "isotope": "67Zn", "quadrupole_coupling_size_MHz": 3.96, "highest_NQR_line_MHz": 1.19}, "Sn": {"Vzz_1e21_V_per_m2": 0.98, "asymmetry": 0.0}}}, "ground_state": {"method": "r²SCAN", "program": "dft", "energy_above_hull_meV_per_atom": 103, "magnetic_order": "none"}, "notes_on_the_results": {"notes": ["At Pt, a coarser mesh of k-points changes the gradient by 5%.", "By Löwdin's projections in the DFT code, Pt's d orbitals hold 8.93 electrons, and dxy + dx²−y² − (dxz + dyz)/2 − dz² is −0.03, with z along the axis of Vzz. These counts move charge from anions to cations, so they compare only between sites with like neighbours, and to about 0.03 electron. A positive imbalance makes Vzz more positive, but uneven p orbitals, which aren't counted, often outweigh it.", "The gradient at Pt is what is left of large parts that cancel.", "At Rh, Zn1, Zn2 and Sn, a coarser mesh of k-points may change the gradient by up to a quarter, or by 0.04 × 10²¹ V/m² where it is small.", "Where the asymmetry is near 1, Vzz's sign and axis say little."]}, "run_times": {"this_property": ["r²SCAN single point with electric field gradients (8 atoms, 3,240 k-points): 78 s on 4 vCPUs (Intel Xeon).", "r²SCAN single point with electric field gradients on a coarser k-mesh as a check (8 atoms, 1,568 k-points): 35 s on 4 vCPUs (Intel Xeon).", "r²SCAN single point (8 atoms, 768 k-points): 37 s on 4 vCPUs (Intel Xeon).", "Together these used 10 vCPU-minutes."]}}